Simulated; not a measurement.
{"formula": "Cu2BeSnS4", "space_group": "I-42m", "property": "point defect", "of": {"defect": "Cu on Sn's site"}, "method": {"name": "DD-RSH-CAM supercell at one k-point, with the atoms held where r²SCAN left them after a search in PBEsol, and corrected for its size", "program": "VASP 6.6.1, with our DFT code for the band gap and the permittivities, and pydefect 0.10.1 for the correction"}, "notes": ["Those differ slightly, which adds to the error of any difference between the runs, and can by itself fail a check.", "Charges from +1 to −3 were calculated, in a supercell of 48 atoms whose images lie 9.9 Å apart. There, at one mean-value k-point, away from Γ, VASP relaxed 16 defect structures with PBEsol, and then, with r²SCAN, the best at each charge that the defect held. A relaxation stops, often at its first step in the second functional, once it is predicted to gain under 4 meV more in the first or 8 meV in the second, and that gain is counted. One that runs out of steps may have up to 50 meV left. The size correction (after Kumagai and Oba) uses a static permittivity of 9.6 to 10.8 by axis, from our DFT code's perturbation theory with r²SCAN. That functional gives this crystal a direct gap of only 0.34 eV, so the permittivity is a rough one, from a coarse k-mesh that avoids the points of high symmetry.", "Where Cu has a partly filled d or f shell, its levels are less sure, since its structures and spins come from semilocal functionals, and a hybrid too can misplace such a shell.", "Each charge's spin was chosen at a k-point that splits degenerate levels, and in PBEsol unless another came close there, so a higher one may be the true one. Only the nearest neighbours are listed, so longer bonds may be left out.", "The remaining notes are on the crystal's structure and ground state.", "r²SCAN puts Cu's and Ag's filled d levels too high, so such a compound's gap is typically 0.6 to 1.1 eV too narrow, and can close."], "caution": "Some of these results are doubtful; see the notes after them.", "structure": {"cell": {"a": 5.23, "c": 10.712}, "sites": [["Cu", "4d", 0, 0.5, 0.25], ["Be", "2a", 0, 0, 0], ["Sn", "2b", 0, 0, 0.5], ["S", "8i", 0.2243, 0.2243, 0.1255]], "relaxed_in": "r²SCAN", "starting_structure": "a calculated one, made by putting other elements into a structure from the Materials Project or the Crystallography Open Database and relaxing it with the learned potential PET-OMat"}, "values": {"host_band_gap_eV": 1.53, "stable_charges": [0, -1, -2], "further_charges_may_be_stable": true, "transition_levels": [{"charges": "0/-1", "above_valence_band_eV": 0.83, "below_conduction_band_eV": 0.7}, {"charges": "-1/-2", "above_valence_band_eV": 1.1, "below_conduction_band_eV": 0.44}]}, "ground_state": {"method": "r²SCAN", "program": "our DFT code", "energy_above_hull_meV_per_atom": 26, "magnetic_order": "none"}, "notes_on_the_results": {"notes": ["VASP then ran DD-RSH-CAM on five of the defect's structures and on the perfect cell, with the atoms held. Those are the states that were stable in r²SCAN or might become so, with any other spin that lay lowest in PBEsol but that neither of the two could hold, and the hybrid hasn't tested any other charge. The valence-band top is the perfect cell's highest level, moved by r²SCAN's step from its k-point to the true top, and the gap of 1.5 eV is DD-RSH-CAM's by our DFT code. These values leave out spin–orbit coupling, which hardly changes the ground state's gap. DD-RSH-CAM's share of exact exchange falls from 100% at short range to 11% at long range, which is the inverse of the crystal's electronic permittivity, and is half way between at 0.4 Å. In our tests DD-RSH-CAM gives Cu₂O its measured gap, but makes those of CuCl, CuBr and CuI 0.5 to 0.8 eV too wide.", "A charge of +1 isn't counted, since its last carriers may belong to the host, and stay near the defect only in so small a cell. But it may be a real state of the defect.", "As the Fermi level rises through the gap, the defect's charge seems to go from +1 to 0, then −1, then −2. (+1/0) isn't settled, and came out 0.48 eV above the valence-band top and 1.05 eV below the conduction-band bottom. (0/−1) lies 0.83 eV above the valence-band top and 0.70 eV below the conduction-band bottom. (−1/−2) lies 1.10 eV above the valence-band top and 0.44 eV below the conduction-band bottom.", "Counting from the valence-band top, the study from r²SCAN's energies, in HSE06's gap of 1.2 eV, has (0/−1) at 0.72 eV. That puts (0/−1) 0.43 eV below HSE06's conduction-band bottom. Not all of that study's levels are settled.", "At a charge of −2, with one unpaired electron and 88% of the atoms' spin on one Cu, it has 4 S at 2.31 to 2.35 Å, where Sn had 4 S at 2.44 Å. At a charge of −1, with two unpaired electrons and 85% of the atoms' spin on two Cu, it has 4 S at 2.30 to 2.33 Å, where Sn had 4 S at 2.44 Å. At a charge of 0, with three unpaired electrons and 86% of the atoms' spin on three Cu, it has 4 S at 2.31 Å, where Sn had 4 S at 2.44 Å. At a charge of +1, with two unpaired electrons and 87% of the atoms' spin on four Cu, it has 4 S at 2.29 to 2.31 Å, where Sn had 4 S at 2.44 Å.", "At a charge of +1, DD-RSH-CAM leaves a force of 1.1 eV/Å, net of any in the perfect cell, on an atom, so that state might gain up to some tenths of an eV by relaxing.", "In r²SCAN another spin lay about as low at a charge of 0. The hybrid may not have been run with that spin, so such a charge may be more stable than it seems here."], "on_the_method": {"known_error": "This sort of defect wasn't checked systematically, but donors' levels deeper than 0.1 eV were 0.4 eV from measured ones on average, and anion vacancies' 0.2 eV."}}, "run_times": {"this_property": ["Our DFT code, r²SCAN DFPT permittivity and Born charges with their ground state (8 atoms, 245 k-points, further k-points of its own for the field's response): 51 s on 16 vCPUs (AMD EPYC).", "Our DFT code, RPA@r²SCAN dielectric matrix at one q-point with its ground state (8 atoms, 9 k-points, 1,315 empty bands, 150 eV screening cutoff): 34 s on 16 vCPUs (AMD EPYC).", "Our DFT code, DD-RSH-CAM single point (8 atoms, 5×5×5 k-mesh): 41 s on 16 vCPUs (AMD EPYC).", "Our DFT code, DD-RSH-CAM's screened stand-in single point with band energies (8 atoms, 5×5×5 k-mesh, bands at 1 k-point): 50 s on 16 vCPUs (Intel Xeon).", "Our DFT code, HSE06 single point with band energies (8 atoms, 5×5×5 k-mesh, bands at 1 k-point): 39 s on 16 vCPUs (AMD EPYC).", "Our DFT code, r²SCAN single point with band energies (8 atoms, 147 k-points, bands at 4 k-points): 9 s on 4 vCPUs (AMD EPYC).", "Our DFT code, r²SCAN DFPT permittivity and Born charges with their ground state (8 atoms, 75 k-points): 4.8 min on 4 vCPUs (AMD EPYC).", "Our DFT code, r²SCAN DFPT Γ-point phonons with their ground state (8 atoms, 75 k-points): 15 min on 4 vCPUs (AMD EPYC).", "pydefect, finite-size charge corrections, 21 runs: 2 to 3 s each on 4 vCPUs (AMD EPYC), summing to 46 s.", "Its runs, timed or not, include those on the perfect crystal, and the semilocal search for the defect's structures."]}}